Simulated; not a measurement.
{"formula": "Pr3GeO5(PO4)", "space_group": "P2_1/c", "property": "orbital make-up of the electronic states", "method": {"name": "r²SCAN, with Löwdin's projections of the states", "program": "our DFT code", "known_error": "In our tests on 61 crystals, our DFT code and VASP agreed within 0.05 eV on a centre and 1 point on a share nine times in ten, but another choice of orbitals often changes a share by 10 to 60% of itself, and typically moves a centre by 0.1 eV, or by 0.3 for an early metal's d and 0.7 for a metal's p."}, "notes": ["Our DFT code projects the states on free atoms' orbitals, made orthogonal by Löwdin's method, and our own script averages over energy, so counts and shares are approximate.", "A shell's centre is the mean energy of the middle 80% of its filled states, over all its element's atoms, and its marks are the means around their 10% and 90% points. Its count includes its share of the bonds, so a formally empty shell has one too.", "What a shell has below the lowest energy that is counted, as in the 2s bands of N, O and F, is left out, so its count can be short.", "Energies are from the valence-band top, and states are counted down to −12 eV, or −17 for Ge 4s. A shell may have gaps between its marks, so its centre is a mean and needn't be a level. Weight in a distant band can pull a mark far out, and the centre too.", "The shares of the highest filled and the lowest empty state are means over any states that are degenerate with them. Those within 0.3 eV can differ, since a flatter band nearby can outweigh that state.", "The rest of the states lies in shells that aren't named, such as most elements' outer s, or in no orbital, as between the atoms. At the lowest empty state it is so large that the named shells are a poor description. Most metals' empty p shells aren't projected on, so their neighbours' counts and shares take in part of that weight.", "The d shell of Pr is wide enough to take in part of the neighbours' states, so its weight in the filled states can be too high.", "The remaining notes are on the crystal's structure and ground state.", "Pr is calculated as trivalent, with its 4f electrons held in the core, so their moment and levels are left out. Its PAW file is pslibrary's, regenerated with an added f projector that was set by agreement with VASP.", "Pr's filled 4f level can really lie above the anions' bands, and narrow the gap greatly.", "The gap in r²SCAN is usually too narrow, unless a real 4f level lies inside it."], "values": {"filled_shells": {"Pr 5d": {"electrons_per_atom": 1.1, "centre_eV": -2.29, "lower_mark_eV": -5.0, "upper_mark_eV": -0.7}, "Ge 4s": {"electrons_per_atom": 0.6, "centre_eV": -6.09, "lower_mark_eV": -10.5, "upper_mark_eV": -5.5}, "Ge 4p": {"electrons_per_atom": 1.0, "centre_eV": -3.29, "lower_mark_eV": -3.7, "upper_mark_eV": -1.9}, "P 3p": {"electrons_per_atom": 1.0, "centre_eV": -5.05, "lower_mark_eV": -5.4, "upper_mark_eV": -3.4}, "O 2p": {"electrons_per_atom": 4.9, "centre_eV": -1.92, "lower_mark_eV": -5.0, "upper_mark_eV": -0.3}}, "shares_within_0.3_eV_of_the_valence_band_top_percent": {"O 2p": 96, "Pr 5d": 2, "the rest": 2}, "shares_within_0.3_eV_of_the_conduction_band_bottom_percent": {"Pr 5d": 75, "O 2p": 9, "Ge 4s": 3, "Ge 4p": 1, "the rest": 11}, "shares_of_the_highest_filled_state_percent": {"O 2p": 97, "Pr 5d": 1, "the rest": 2}, "shares_of_the_lowest_empty_state_percent": {"Ge 4s": 12, "O 2p": 9, "Pr 5d": 7, "Ge 4p": 1, "the rest": 71}}, "structure": {"cell": {"a": 7.088, "b": 12.533, "c": 9.818, "beta": 116.48}, "sites": [["Pr", "4e", 0.0358, 0.1335, 0.3691], ["Pr", "4e", 0.3625, 0.6105, 0.8749], ["Pr", "4e", 0.3864, 0.1293, 0.1433], ["Ge", "4e", 0.1937, 0.1036, 0.7345], ["P", "4e", 0.2245, 0.665, 0.525], ["O", "4e", -0.0001, 0.1613, 0.1058], ["O", "4e", 0.0623, 0.5748, 0.9145], ["O", "4e", 0.1668, 0.1749, 0.8762], ["O", "4e", 0.2491, 0.746, 0.6526], ["O", "4e", 0.2829, 0.5567, 0.6073], ["O", "4e", 0.291, 0.5264, 0.2785], ["O", "4e", 0.3124, 0.1733, 0.6351], ["O", "4e", 0.3698, 0.0788, 0.3756], ["O", "4e", 0.376, 0.7024, 0.4617]], "relaxed_in": "r²SCAN", "starting_structure": "a measured one from the Crystallography Open Database"}, "ground_state": {"method": "r²SCAN", "program": "our DFT code", "energy_above_hull_meV_per_atom": 0, "magnetic_order_without_4f_moments": "none"}, "run_times": {"this_property": ["Our DFT code, r²SCAN single point with density of states (56 atoms, 36 k-points, 280-point k-mesh for the density of states): 5.3 min on 16 vCPUs (AMD EPYC)."]}}